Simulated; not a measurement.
{"formula": "Nb2NiRuSn2", "space_group": "I-42d", "property": "point defect", "of": {"defect": "Sn vacancy"}, "method": {"name": "DD-RSH-CAM supercell at one k-point, with the atoms held where r²SCAN left them after a search in PBEsol, and corrected for its size", "program": "VASP 6.6.1, with our DFT code for the band gap and the permittivities, and pydefect 0.10.1 for the correction"}, "notes": ["Charges from +2 to −4 were calculated, in a supercell of 60 atoms whose images lie 11.4 Å apart. There, at one mean-value k-point, away from Γ, VASP relaxed 17 defect structures with PBEsol, and then, with r²SCAN, the best at each charge that the defect held. A relaxation stops, often at its first step in the second functional, once it is predicted to gain under 4 meV more in the first or 8 meV in the second, and that gain is counted. One that runs out of steps may have up to 50 meV left. The size correction (after Kumagai and Oba) uses a static permittivity of 35 to 36 by axis.", "The remaining notes are on the crystal's structure and ground state.", "In an intermetallic compound, boride, carbide or silicide of a transition metal, the gap in r²SCAN can be too wide as well as too narrow."], "caution": "Some of these results are doubtful; see the notes after them.", "structure": {"cell": {"a": 6.085, "c": 12.134}, "sites": [["Nb", "8d", 0.2532, 0.25, 0.125], ["Ni", "4a", 0, 0, 0], ["Ru", "4b", 0, 0, 0.5], ["Sn", "8d", 0.7626, 0.25, 0.125]], "relaxed_in": "r²SCAN", "starting_structure": "a calculated one from the Open Quantum Materials Database"}, "values": {}, "ground_state": {"method": "r²SCAN", "program": "our DFT code", "energy_above_hull_meV_per_atom": 0, "magnetic_order": "none"}, "notes_on_the_results": {"notes": ["VASP then ran DD-RSH-CAM on five of the defect's structures and on the perfect cell, with the atoms held. Those are the states that were stable in r²SCAN or might become so, and the hybrid hasn't tested any other charge. The valence-band top is the perfect cell's highest level, moved by r²SCAN's step from its k-point to the true top, and the gap of 0.3 eV is DD-RSH-CAM's by our DFT code. These values leave out spin–orbit coupling, which hardly changes the ground state's gap. DD-RSH-CAM's share of exact exchange falls from 100% at short range to 4% at long range, which is the inverse of the crystal's electronic permittivity, and is half way between at 0.3 Å. Where a band edge is made of d levels whose shell isn't full, DD-RSH-CAM's gap can be far too wide: by 1 to 3 eV in the monoxides from MnO to NiO (Liu et al., 2020, J. Phys.: Condens. Matter 32, 015502). In our tests it is 0.7 eV too wide in TiO₂, whose shell is empty, and in LiCoO₂, whose cobalt has no moment, it is 6.5 eV where HSE06 gives 4.2.", "Its levels in DD-RSH-CAM aren't settled, since not every run finished soundly.", "Counting from the valence-band top, the study from r²SCAN's energies, in HSE06's gap of 0.6 eV, has (+2/+1) at 0.27 eV; (+1/0) at 0.37 eV. That puts (+2/+1) 0.30 eV and (+1/0) 0.20 eV below HSE06's conduction-band bottom.", "These further numbers aren't settled. By DD-RSH-CAM's own states, at +2, 0, −3 and −4, (+2/0) lies 0.12 eV above the valence-band top."], "on_the_method": {"known_error": "This sort of defect wasn't checked systematically, but donors' levels deeper than 0.1 eV were 0.4 eV from measured ones on average, and anion vacancies' 0.2 eV."}}, "run_times": {"this_property": ["Our DFT code, r²SCAN DFPT permittivity and Born charges with their ground state (12 atoms, 200 k-points, further k-points of its own for the field's response): 36 s on 16 vCPUs (AMD EPYC).", "Our DFT code, RPA@r²SCAN dielectric matrix at one q-point with its ground state (12 atoms, 4 k-points, 937 empty bands, 150 eV screening cutoff): 28 s on 16 vCPUs (Intel Xeon).", "Our DFT code, DD-RSH-CAM single point (12 atoms, 75 k-points): 63 s on 16 vCPUs (AMD EPYC).", "Our DFT code, DD-RSH-CAM's screened stand-in single point with band energies (12 atoms, 75 k-points, bands at 5 k-points): 2.9 min on 16 vCPUs (Intel Xeon).", "Our DFT code, r²SCAN single point (12 atoms, 75 k-points): 10 s on 4 vCPUs (AMD EPYC).", "Our DFT code, HSE06 single point with band energies (12 atoms, 75 k-points, bands at 5 k-points): 2.4 min on 16 vCPUs (AMD EPYC).", "Our DFT code, r²SCAN single point with band energies (12 atoms, 75 k-points, bands at 4 k-points): 8 s on 4 vCPUs (AMD EPYC).", "Our DFT code, r²SCAN DFPT Γ-point phonons, permittivity and Born charges with their ground state (12 atoms, 200 k-points, further k-points of its own for the field's response): 2.6 min on 16 vCPUs (AMD EPYC).", "pydefect, finite-size charge corrections, 25 runs: 1 to 2 s each on 4 vCPUs, summing to 49 s.", "Its runs, timed or not, include those on the perfect crystal, and the semilocal search for the defect's structures."]}}